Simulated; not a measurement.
{"step": "Ti(N(CH3)2)2Cl2* → Ti(CH3NCH2)(N(CH3)2)Cl2* + H*", "covered_by": "Ti*, 24 in the cell, or 17.6 a nm²", "face": "C54-TiSi₂(111)", "about": "Part of a network of reactions for the thermal atomic layer deposition of TiSi2 on itself. The slab was cut from the crystal at rev-vdW-DF2's lattice (a = 4.805, b = 8.267, c = 8.541 Å), and is 6.9 Å thick, with its lowest 42% of atoms held and Si outermost. In rev-vdW-DF2 it had the lowest surface energy of 26 endings of 9 low-index faces that aren't polar, each in its smallest cell, at chemical potentials midway between those of the film's equilibria with its two neighbouring solids. In rev-vdW-DF2's tests of this slab with Cl, CO and an adatom, a finer k-mesh than the energies' moved an energy of adsorption by up to 0.01 eV (1.1%), a wider cell (where the site was the same) by 0.006 eV (0.5%), and more held layers by 0.04 eV (3.5%), where the percentages are of those energies' mean size. The film is taken to be this form of the crystal, though it may grow in another, or be amorphous.", "method": "Plane-wave PAW DFT in our DFT code. rev-vdW-DF2 made the structures and vibrations, from starts that learned potentials proposed, and r²SCAN+rVV10, optB88-vdW and RPBE are single points on those structures. optB88-vdW is close kin to rev-vdW-DF2, so their agreement shows little. RPBE has no dispersion, so it binds large fragments too weakly, to the slab and to each other. A star marks what is adsorbed. Energies are electronic, with no zero-point energy unless they say so. PET-MAD ran with D3 dispersion. The slab is Ti24Si48, with its lowest 30 atoms held, in a cell of 1.36 nm² by 27.5 Å, with a dipole correction. Its k-mesh is 2×2 shifted for structures and 3×3 for energies, which are extrapolated from a Gaussian smearing of 0.2 eV. Each energy had a search for lower electronic states. rev-vdW-DF2's also tested for a magnet, and the other methods have spin only where it found one. In a bond or a structure the slab's atoms are marked (s) and the layer's (l), and z is from the slab's highest atom under the layer alone. Atoms count as bonded within 1.22 times the sum of their covalent radii plus 0.1 Å, and hollows of different stacking aren't told apart. Wavenumbers are with the slab held still, so by the reduced mass the stretch of a bond to one of its atoms is too low, by up to about half where that atom is much the lighter. The layer is held still too, so the stretch of a heavy atom's bond to one of its light atoms can be several times too low. The layer serves as the surface. Its atoms stay near their places in the lowest arrangement found in which all touch the slab, and none of the slab's moves by over about 1.8 Å. Each energy is taken against that layer alone. Whatever the equation names is added to the whole layer. Whether such a layer would form, or last at a process's temperature, isn't tested here. Each reactant and product is at its lowest found, in a cell of its own with the whole layer.", "the_layer_alone_in_rev-vdW-DF2": {"copies_by_their_bonds": {"Ti to 2 Si": 6, "Ti to 1 Si": 6, "Ti to 4 Si and 2 Ti": 6, "Ti to 3 Si and 1 Ti": 6}, "contacts_of_bonding_length_between_copies": {"Ti–Ti": 78}, "it_rebuilds_the_face": "It moves atoms of the slab by up to about 0.9 Å."}, "search": "The learned potential PET-MAD began 18 scans and 40 guesses with the bonds half made, and refined the lowest. DFT tried 2 of its lowest paths, and a lower one may exist. Moves between sites are taken to be faster than the step.", "known_errors": ["Against 15 barriers of small molecules on Ru, Rh, Ir and NiAl, derived from measurements (three are those of functionals that match molecular beams, one of them RPBE), the mean absolute error was 0.41 eV (46% of the mean size) in rev-vdW-DF2, 0.50 (55%) in r²SCAN+rVV10, 0.35 (39%) in optB88-vdW and 0.16 (18%) in RPBE. On average rev-vdW-DF2 put the 7 from the gas 0.56 eV (77%) too low, the 5 splittings on the surface 0.29 eV (31%) too low and the 3 recombinations 0.28 eV (22%) too high. In rev-vdW-DF2, 29 differences between them of over 0.2 eV (0.87 on average) were 58% off, and 86% had the right sign. So rev-vdW-DF2 missed our pass mark (0.2 eV and 25%, with differences under 50% off and 85% right in sign). RPBE met it. Trends between faces are barely tested. No measured case had a halogen, a precursor or a large ligand, or was on Mo or a silicide.", "In all 26 whole reactions that were checked against tabulated enthalpies (of metal halides, carbonyls and RuO₄), all four methods put the way from the gaseous precursor to the film too far uphill, by a mean 1.6 to 1.9 eV a molecule (47% to 57% of the mean size). Their spread doesn't show this error, and how it's shared among the steps is unknown.", "That check is of clean faces. Among spectators only two values were checked, water's binding among O on Ru and CO's barrier to burning among O on Rh (with 0.44 of a layer, against the measured 0.5), and the mean absolute error was 0.18 eV (20% of the mean size) in rev-vdW-DF2, 0.33 (37%) in r²SCAN+rVV10, 0.18 (21%) in optB88-vdW and 0.27 (30%) in RPBE. These are too few for a pass.", "A lower arrangement may exist. A fragment that is no step's reactant has seldom had such a start.", "Of 161 random states and tops on covered faces, a search twice as long from another seed found one lower by over 0.1 eV for 29 (18%), by 1.12 eV at most, and only a higher one for 25. It found one for 1 of the 2 that had none.", "In 14 random cases with no spin in the narrower cells, VASP's r²SCAN+rVV10 gave the saddles' heights over their two ends within 0.008 eV of this program's on average (1.0% of their mean size), and 0.04 eV at worst."], "outcome": "The top is a saddle that was converged on DFT's forces, with a negative curvature along its mode. DFT relaxations from its two sides gave the structures before and after it. Those could stop at 0.05 eV/Å, so either may be a shelf and no true minimum.", "top_above_the_reactants_eV": {"covered": {"rev-vdW-DF2": 0.42, "r²SCAN+rVV10": 0.46, "optB88-vdW": 0.53, "RPBE": 0.73, "range": "0.31 eV, 58% of their mean size (0.11 eV without RPBE)"}, "clean": {"rev-vdW-DF2": 1.23, "r²SCAN+rVV10": 1.31, "optB88-vdW": 1.37, "RPBE": 1.34}}, "top_above_the_free_molecule_eV": {"covered": {"rev-vdW-DF2": -4.2, "r²SCAN+rVV10": -4.34, "optB88-vdW": -4.16, "RPBE": -1.54, "range": "2.80 eV, 79% of their mean size (0.18 eV without RPBE)", "signs": "agree"}, "clean": {"rev-vdW-DF2": -0.5, "r²SCAN+rVV10": -0.54, "optB88-vdW": -0.46, "RPBE": 1.51}}, "rise_of_the_top_from_the_clean_face_eV": {"rev-vdW-DF2": -3.69, "r²SCAN+rVV10": -3.81, "optB88-vdW": -3.7, "RPBE": -3.05, "range": "0.76 eV, 21% of their mean size (0.12 eV without RPBE)", "signs": "agree"}, "rates": {"about": "By transition-state theory, at kT/h over the highest in free energy of the top and the two sides, with no tunnelling, diffusion or count of equivalent paths. Where two fragments meet, a constant is per site, and is to be multiplied by both coverages. The adsorbate's atoms vibrate harmonically on a rigid slab, with imaginary modes and those under 50 cm⁻¹ raised to that, which understates the entropy of what is loosely bound. They leave out the layer's own vibrations and the entropy of its arrangements. The products apart have no energy here, so no rise to them is counted.", "°C": [200, 300, 400], "forward": {"rev-vdW-DF2_zero_point_change_to_the_top_eV": -0.14, "rev-vdW-DF2_prefactor_over_the_top_at_300_°C_per_s": "7.5e+12", "log10_rate_constant_per_s": {"rev-vdW-DF2": [9.9, 10.4, 10.9], "r²SCAN+rVV10": [9.4, 10.1, 10.5], "optB88-vdW": [8.7, 9.5, 10.0], "RPBE": [6.5, 7.7, 8.5], "range": [3.4, 2.7, 2.4], "range_without_RPBE": [1.2, 0.9, 0.9]}}, "from_the_gas": {"about": "Of an ideal gas that is trapped at every collision, and then either leaves or takes this step, on 15 sites a nm².", "collisions_per_site_and_s_at_10_Pa": [5600.0, 5100.0, 4700.0], "log10_chance_per_collision": {"rev-vdW-DF2": [0.0, 0.0, 0.0], "r²SCAN+rVV10": [0.0, 0.0, 0.0], "optB88-vdW": [0.0, 0.0, 0.0], "RPBE": [0.0, 0.0, 0.0], "range": [0.0, 0.0, 0.0], "range_without_RPBE": [0.0, 0.0, 0.0]}}}, "in_rev-vdW-DF2": {"apart": {"Ti(N(CH3)2)2Cl2*": "Ti to 5 Ti; N to 1 Ti (×2); C to 1 Ti (×2); H to 1 Ti (×2); Cl to 2 Ti (×2)", "H*": "H to 3 Ti"}, "along_the_path": {"before": {"eV_against_the_top_on_the_structures_mesh": -0.17, "parting_C11–H12_Å": 1.12, "bonded": "Ti to 6 Ti; N to 1 Ti; H to 1 Ti (×2); N to 2 Ti; C to 1 Ti; Cl to 4 Ti; Cl to 2 Ti"}, "top": {"eV_against_the_top_on_the_structures_mesh": 0.0, "parting_C11–H12_Å": 1.33, "bonded": "Ti to 6 Ti; N to 1 Ti; C to 2 Ti; H to 2 Ti; N to 2 Ti; C to 1 Ti; Cl to 4 Ti; Cl to 2 Ti"}, "after": {"eV_against_the_top_on_the_structures_mesh": -1.27, "parting_C11–H12_Å": 2.36, "bonded": "Ti to 6 Ti; N to 1 Ti; C to 2 Ti; H to 3 Ti; N to 2 Ti; C to 1 Ti; Cl to 4 Ti; Cl to 2 Ti"}}, "at_the_top": {"bonds_to_the_slab_Å": {"Ti1–Ti(l)": [2.68, 2.83, 2.98, 3.08, 3.33, 3.34], "N6–Ti(l)": [2.08], "C11–Ti(l)": [2.35, 2.55], "H12–Ti(l)": [1.86, 2.02], "N15–Ti(l)": [2.25, 2.37], "C16–Ti(l)": [2.58], "Cl20–Ti(l)": [2.59, 2.6, 2.63, 2.71], "Cl21–Ti(l)": [2.43, 2.57]}, "own_bonds_Å": {"Ti1–N6": 2.26, "C2–N6": 1.47, "N6–C7": 1.48, "C11–H12": 1.33, "Ti1–N15": 2.28, "C11–N15": 1.47, "N15–C16": 1.48, "Ti1–Cl20": 2.67, "Ti1–Cl21": 2.51}, "bader_charge_e": -2.4, "bader_charges_e": {"Ti1": 0.99, "C2": 0.3, "N6": -1.19, "C7": 0.3, "C11": 0.03, "N15": -1.2, "C16": 0.25, "Cl20": -0.84, "Cl21": -0.77}, "work_function_eV": {"the_layer_alone": 3.52, "with_it": 3.11}, "moment_of_the_cell_μB": {"the_layer_alone": 4.54, "with_it": 1.53}, "wavenumbers_cm-1": "860i 76 79 102 107 109 124 139 151 162 167 170 188 196 215 230 232 237 253 274 294 305 327 354 379 515 531 709 870 883 1009 1015 1040 1066 1074 1098 1114 1115 1174 1189 1251 1365 1381 1384 1407 1412 1429 1439 1450 1453 1486 1574 2549 2730 2843 2869 2898 2903 2915 2941 3000 3016 3027", "structure_Å": "Ti1 0.00 0.00 3.43; C2 -1.69 2.06 5.21; H3 -2.64 2.33 5.71; H4 -0.91 2.06 6.00; H5 -1.47 2.86 4.49; N6 -1.81 0.77 4.53; C7 -2.55 -0.14 5.44; H8 -1.93 -0.45 6.30; H9 -3.44 0.38 5.84; H10 -2.90 -1.03 4.91; C11 1.05 3.12 3.92; H12 0.02 3.07 3.07; H13 1.92 3.80 3.79; H14 0.52 3.37 4.86; N15 1.45 1.70 3.88; C16 2.46 1.48 4.94; H17 3.52 1.69 4.60; H18 2.43 0.46 5.35; H19 2.31 2.19 5.77; Cl20 2.30 -1.36 3.58; Cl21 -0.85 -2.28 4.06; Ti(l) 0.88 1.86 1.71; Ti(l) -2.04 -2.07 1.79; Ti(l) 0.74 -3.09 2.42; Ti(l) -2.55 0.89 2.58; Ti(l) -1.04 0.18 0.53; Ti(l) 1.69 -0.77 1.09; Ti(l) 0.38 4.76 2.38; Ti(l) 3.27 0.96 2.55; Ti(l) 3.82 -2.18 1.65"}}, "doubts": ["Some of these results are doubtful; see the notes after them."], "notes_on_the_results": {"doubts": ["Ti(N(CH3)2)2Cl2* had the program's warning on its electronic state: changed order.", "In rev-vdW-DF2 1 of 5 starts of Ti(N(CH3)2)2Cl2* didn't stay as they were. The lowest of those became Ti(N(CH3)2)2Cl* + Cl*, 0.04 eV above the given state, which may be short-lived.", "On PET-MAD 53 of 112 starts of Ti(N(CH3)2)2Cl2* broke up, so it may split as it lands. Its state is only the lowest that stayed whole.", "H* had the program's warning on its electronic state: changed order."]}, "run_times": ["a search for a fragment's layers with the learned potential PET-MAD (104 atoms): 3,936 s on 16 vCPUs (AMD EPYC).", "anneals by molecular dynamics, and relaxations with a learned potential, and not DFT (96 atoms): 111 s on one shared H100.", "relaxations with a learned potential, and not DFT (96 atoms): 1 s on one shared H100.", "rev-vdW-DF2 relaxation of a slab in our DFT code, 5 runs (96 atoms): 233 to 412 s each on 16 vCPUs (AMD EPYC, Intel Xeon).", "rev-vdW-DF2 single point on a slab in our DFT code, with a search for lower electronic states, 3 runs (96 atoms): 186 to 1,286 s each on 16 vCPUs (AMD EPYC).", "a search for a fragment's poses with the learned potential PET-MAD (117 atoms): 2,937 s on 16 vCPUs (Intel Xeon).", "a search for a step's saddles with the learned potential PET-MAD (117 atoms): 1,196 s on 16 vCPUs (AMD EPYC).", "rev-vdW-DF2 search for a saddle and its ends in our DFT code, with the learned potential PET-MAD choosing the steps (117 atoms): 3,744 s on 16 vCPUs (AMD EPYC).", "r²SCAN+rVV10 single point on a slab in our DFT code, with a search for lower electronic states (96 atoms): 538 s on 16 vCPUs (AMD EPYC).", "optB88-vdW single point on a slab in our DFT code, with a search for lower electronic states (96 atoms): 367 s on 16 vCPUs (AMD EPYC).", "RPBE single point on a slab in our DFT code, with a search for lower electronic states (96 atoms): 251 s on 16 vCPUs (AMD EPYC).", "rev-vdW-DF2 single point on a slab in our DFT code, with a search for lower electronic states (117 atoms): 358 s on 32 vCPUs (AMD EPYC).", "r²SCAN+rVV10 single point on a slab in our DFT code, with a search for lower electronic states (117 atoms): 1,155 s on 32 vCPUs (AMD EPYC).", "optB88-vdW single point on a slab in our DFT code, with a search for lower electronic states (117 atoms): 254 s on 32 vCPUs (AMD EPYC).", "RPBE single point on a slab in our DFT code, with a search for lower electronic states (117 atoms): 324 s on 32 vCPUs (AMD EPYC).", "rev-vdW-DF2 force constants of an adsorbate by finite differences in our DFT code, 4 runs (117 atoms): 943 to 2,807 s each on 16 vCPUs (AMD EPYC, Intel Xeon)."]}